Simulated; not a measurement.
{"series": "on α-cristobalite SiO₂(101) with 4.9 single silanols per nm²: a precursor of Mo binds at O–H and loses NMe₂ as HNMe₂", "what_changes": "the rest of the precursor", "about": "These values are gathered from the members' own records, and the series may have further members that aren't given here. A pair of members is compared in the methods that have both. The methods disagree on it if two put it in opposite orders, each by more than any stated margin, and it's otherwise too close to tell if one is within that margin. Signs are counted likewise. A percentage is null where the mean size is within the margin. Agreement between methods doesn't show that they're right.", "quantities": [{"quantity": "the adsorption energy, in eV", "methods_and_checks": ["Plane-wave PAW DFT on slabs in the DFT code, with no zero-point terms. A learned potential proposed the structures, r²SCAN+rVV10 converged them, and any other method is a single point on those. This sort of step missed our check against measurements. Against 4 measured apparent activation energies, of silanes with silica's OH and of water with Al–CH₃, with zero-point terms added, r²SCAN+rVV10 was off by 0.27 eV on average (31% of their mean size), and too low in 2. On the same structures the error was 0.26 eV (30%) in HSE06-D3(BJ), 0.28 eV (33%) in rev-vdW-DF2, 0.48 eV (56%) in RPBE. Of 5 differences over 0.3 eV between those cases, r²SCAN+rVV10 had the right sign in 3, and was off by 0.45 eV (55%) on average. One reference was measured in supercritical CO₂, and one is our slope through two measured rates. No barrier of a metal precursor, or on a nitride, was checked. As a rough test of energies, one molecule's ligand exchanges in r²SCAN+rVV10 released this share of a whole cycle's measured heat, which includes the film's condensation: 72% for Al₂O₃. RPBE has no dispersion term, so can put a state that dispersion binds, as it does a large adsorbed molecule, far too high. The methods' agreement is therefore also counted without it."], "members": [{"member": "Mo(NMe₂)₄", "note": "Its own record lists a doubt.", "r²SCAN+rVV10": -0.97, "HSE06-D3(BJ)": -1.01, "rev-vdW-DF2": -0.85, "RPBE": 0.16, "ωB97M-V": -0.92}, {"member": "Mo(NtBu)₂(NMe₂)₂", "r²SCAN+rVV10": -1.28, "HSE06-D3(BJ)": -1.29, "rev-vdW-DF2": -1.13, "RPBE": 0.29, "ωB97M-V": -1.21}], "agreement": {"margin": 0.03, "all methods but RPBE": {"on_each_member's_sign": {"agree": 2, "disagree": 0}, "on_each_pair's_order": {"agree": 1, "disagree": 0}}, "all methods": {"on_each_member's_sign": {"agree": 0, "disagree": 2}, "on_each_pair's_order": {"agree": 0, "disagree": 1}}, "HSE06-D3(BJ) against r²SCAN+rVV10": {"on_each_member's_sign": {"agree": 2, "disagree": 0}, "on_each_pair's_order": {"agree": 1, "disagree": 0}, "mean_difference": -0.025, "mean_absolute_difference_as_percent_of_the_mean_size": 2.2, "mean_absolute_difference_in_changes_between_members_as_percent_of_their_mean_size": 9.7}, "rev-vdW-DF2 against r²SCAN+rVV10": {"on_each_member's_sign": {"agree": 2, "disagree": 0}, "on_each_pair's_order": {"agree": 1, "disagree": 0}, "mean_difference": 0.135, "mean_absolute_difference_as_percent_of_the_mean_size": 12.0, "mean_absolute_difference_in_changes_between_members_as_percent_of_their_mean_size": 9.7}, "ωB97M-V against r²SCAN+rVV10": {"on_each_member's_sign": {"agree": 2, "disagree": 0}, "on_each_pair's_order": {"agree": 1, "disagree": 0}, "mean_difference": 0.06, "mean_absolute_difference_as_percent_of_the_mean_size": 5.3, "mean_absolute_difference_in_changes_between_members_as_percent_of_their_mean_size": 6.5}, "RPBE against r²SCAN+rVV10": {"on_each_member's_sign": {"agree": 0, "disagree": 2}, "on_each_pair's_order": {"agree": 0, "disagree": 1}, "mean_difference": 1.35, "mean_absolute_difference_as_percent_of_the_mean_size": 120.0, "mean_absolute_difference_in_changes_between_members_as_percent_of_their_mean_size": 141.9}}}, {"quantity": "the reaction energy, in eV", "methods_and_checks": ["Plane-wave PAW DFT on slabs in the DFT code, with no zero-point terms. A learned potential proposed the structures, r²SCAN+rVV10 converged them, and any other method is a single point on those. This sort of step missed our check against measurements. Against 4 measured apparent activation energies, of silanes with silica's OH and of water with Al–CH₃, with zero-point terms added, r²SCAN+rVV10 was off by 0.27 eV on average (31% of their mean size), and too low in 2. On the same structures the error was 0.26 eV (30%) in HSE06-D3(BJ), 0.28 eV (33%) in rev-vdW-DF2, 0.48 eV (56%) in RPBE. Of 5 differences over 0.3 eV between those cases, r²SCAN+rVV10 had the right sign in 3, and was off by 0.45 eV (55%) on average. One reference was measured in supercritical CO₂, and one is our slope through two measured rates. No barrier of a metal precursor, or on a nitride, was checked. As a rough test of energies, one molecule's ligand exchanges in r²SCAN+rVV10 released this share of a whole cycle's measured heat, which includes the film's condensation: 72% for Al₂O₃. RPBE has no dispersion term, so can put a state that dispersion binds, as it does a large adsorbed molecule, far too high. The methods' agreement is therefore also counted without it."], "members": [{"member": "Mo(NMe₂)₄", "note": "Its own record lists a doubt.", "r²SCAN+rVV10": -1.06, "HSE06-D3(BJ)": -1.16, "rev-vdW-DF2": -0.96, "RPBE": -0.24, "ωB97M-V": -1.08}, {"member": "Mo(NtBu)₂(NMe₂)₂", "note": "In RPBE another of its products lies lower.", "r²SCAN+rVV10": -1.37, "HSE06-D3(BJ)": -1.51, "rev-vdW-DF2": -1.23, "RPBE": -0.36, "ωB97M-V": -1.4}], "agreement": {"margin": 0.03, "all methods but RPBE": {"on_each_member's_sign": {"agree": 2, "disagree": 0}, "on_each_pair's_order": {"agree": 1, "disagree": 0}}, "all methods": {"on_each_member's_sign": {"agree": 2, "disagree": 0}, "on_each_pair's_order": {"agree": 1, "disagree": 0}}, "HSE06-D3(BJ) against r²SCAN+rVV10": {"on_each_member's_sign": {"agree": 2, "disagree": 0}, "on_each_pair's_order": {"agree": 1, "disagree": 0}, "mean_difference": -0.12, "mean_absolute_difference_as_percent_of_the_mean_size": 9.9, "mean_absolute_difference_in_changes_between_members_as_percent_of_their_mean_size": 12.9}, "rev-vdW-DF2 against r²SCAN+rVV10": {"on_each_member's_sign": {"agree": 2, "disagree": 0}, "on_each_pair's_order": {"agree": 1, "disagree": 0}, "mean_difference": 0.12, "mean_absolute_difference_as_percent_of_the_mean_size": 9.9, "mean_absolute_difference_in_changes_between_members_as_percent_of_their_mean_size": 12.9}, "ωB97M-V against r²SCAN+rVV10": {"on_each_member's_sign": {"agree": 2, "disagree": 0}, "on_each_pair's_order": {"agree": 1, "disagree": 0}, "mean_difference": -0.025, "mean_absolute_difference_as_percent_of_the_mean_size": 2.1, "mean_absolute_difference_in_changes_between_members_as_percent_of_their_mean_size": 3.2}, "RPBE against r²SCAN+rVV10": {"on_each_member's_sign": {"agree": 2, "disagree": 0}, "on_each_pair's_order": {"agree": 1, "disagree": 0}, "mean_difference": 0.915, "mean_absolute_difference_as_percent_of_the_mean_size": 75.3, "mean_absolute_difference_in_changes_between_members_as_percent_of_their_mean_size": 61.3}}}]}